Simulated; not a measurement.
{"formula": "Yb2CuGe6", "space_group": "Amm2", "property": "optical response and colour of a metal", "method": {"name": "r²SCAN", "program": "dft", "known_error": "In our tests on 21 metals, its reflectance near 633 nm missed the measured one by 4 percentage points in the median, but by 19 to 28 in copper, TiN and AuAl₂, and in an earlier test by 38 in VN."}, "notes": ["The spectrum is that of independent particles, without local fields or spin–orbit coupling. The free electrons' damping isn't calculated, but taken as 0.1 eV. The transitions between bands are smeared by 0.1 eV, and their lifetimes, which would smooth peaks and dips, are left out.", "A reflectance is a flat surface's at normal incidence, and the colour is that of its mirror reflection in daylight. They and ε are means over polarisations. The film is free-standing and has that mean ε, and the sunlight is AM1.5G. The sphere is far smaller than the wavelength, and a value for a range is a mean over photon energy.", "Correlation, which makes the electrons of a narrow f band heavier, is left out, so the real plasma energies are probably lower. r²SCAN misplaces the f levels of Yb, so the transitions from or to them are unreliable.", "The lowest plasmon is taken as the first energy at which ε₁ rises through zero with an ε₂ under 2, or under 5 if that zero is sharp. The strongest peak of energy loss can lie far higher. Over 8 eV ε₁ often grazes zero, so the plasmon can be many eV wide, and another zero could have counted. Its energy hasn't been tested against measurement.", "The remaining notes are on the crystal's structure and ground state.", "A real form can lie above another if it is made at high pressure or temperature. DFT can also misrank two forms, as r²SCAN puts rutile above anatase, and hcp Co above bcc.", "r²SCAN binds trivalent Yb too weakly, by about 0.6 eV for each Yb atom beyond its usual error, and divalent YbCl₂ by 0.4, in our tests against measurement. It also puts Yb's filled 4f levels too high, which narrows the gap of a compound of divalent Yb or closes it."], "caution": "The crystal's structure or ground state is in some doubt; see the notes after the results.", "structure": {"cell": {"a": 4.074, "b": 3.983, "c": 21.533}, "sites": [["Yb", "2a", 0, 0, 0], ["Yb", "2a", 0, 0, 0.3354], ["Cu", "2b", 0.5, 0, 0.5562], ["Ge", "2a", 0, 0, 0.6164], ["Ge", "2a", 0, 0, 0.7312], ["Ge", "2b", 0.5, 0, 0.1176], ["Ge", "2b", 0.5, 0, 0.2328], ["Ge", "2b", 0.5, 0, 0.4477], ["Ge", "2b", 0.5, 0, 0.8781]], "relaxed_in": "r²SCAN", "starting_structure": "a calculated one from the Materials Project"}, "values": {"unscreened_plasma_energy_of_free_electrons_eV": 3.87, "least_unscreened_plasma_energy_over_polarisations_eV": 2.14, "polarisation_of_plasmon_and_onset": "along a", "lowest_plasmon_eV": 15.58, "interband_onset_eV": null, "reflectance_percent": {"450 nm": 58, "550 nm": 60, "633 nm": 65, "650 nm": 65}, "permittivity_at_633_nm": {"ε1": -8.6, "ε2": 21}, "interband_ε2": {"0.5 eV": 103, "0.75 eV": 75, "1 eV": 46, "1.25 eV": 31, "1.5 eV": 29, "2 eV": 20, "3 eV": 15, "5 eV": 8.4}, "plasmonic_quality_−ε1/ε2_at_633_nm": 0.41, "colour_CIELAB": {"L*": 82, "a*": 2, "b*": 2, "C*": 3}, "sunlight_absorbed_by_an_opaque_piece_percent": 35, "daylight_through_a_10_nm_film_percent": 25, "width_of_hyperbolic_range_eV": 0.0, "absorption_of_a_small_sphere_in_water_um2_per_um3": {"400 to 700 nm": 14, "700 to 1350 nm": 3.7}, "mean_interband_ε2_from_800_to_2500_nm": 54}, "ground_state": {"method": "r²SCAN", "program": "dft", "energy_above_hull_meV_per_atom": 68, "magnetic_order": "none"}, "notes_on_the_results": {"notes": ["The free electrons' plasma energy is 3.87 eV (4.5 along a, 4.4 along b and 2.1 along c). The plasmon is given for light polarised along a, where the crystal conducts best. With the transitions between bands, the lowest plasmon lies at 15.58 eV, where that polarisation's ε₁ rises through zero and ε₂, with the free electrons' part, is 0.35.", "For light polarised along a, the ε₂ of the transitions between bands is already over 1 at 0.3 eV, the lowest energy that is looked at, so no onset is given. A clear window, in which it stays under 1 just above the plasmon, is looked for only where the plasmon lies under 5 eV.", "At 633 nm, by axis, ε is −18 + 20i along a, −16 + 22i along b and 8.3 + 20i along c. Depending on the polarisation, it reflects 74% along a, 71% along b and 49% along c, a contrast of 24 points by the unrounded values.", "The absorption of a small sphere of it in water has no strong, clear peak between 0.5 and 5 eV, but rises to 62 μm² per μm³ by 5 eV. The sphere's plasmon needs ε₁ near −3.5 and a small ε₂.", "From 0.76 eV to 3.41 eV, ε₁ is negative for one polarisation and positive for another, and that is the widest of several such stretches. But to count as hyperbolic it has to be larger in size than ε₂ in both, and no such range is 0.05 eV wide. Within that stretch it comes nearest at 2.36 eV, where ε is −11 + 14i along a, −8.6 + 16i along b and 11 + 17i along c.", "The remaining notes are on the crystal's structure and ground state.", "Another structure of this formula, one from the Materials Project in space group C2/m, lies 63 meV per atom below the crystal.", "Spin–orbit coupling takes the ground state's density of states at the Fermi level from 0.58 to 1.25 per eV per atom. So large a change may come from a sharp peak, and is then unreliable."]}, "run_times": {"this_property": ["r²SCAN single point with independent-particle optics (9 atoms, 432 k-points, 138 bands, k·p interpolation between the k-points): 2.9 min on 4 vCPUs (AMD EPYC)."]}}